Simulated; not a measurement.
{"formula": "Y2O2Te", "space_group": "I4/mmm", "property": "point defect", "of": {"defect": "O vacancy"}, "method": {"name": "DD-RSH-CAM supercell at one k-point, with the atoms held where r²SCAN left them after a search in PBEsol, and corrected for its size", "program": "VASP 6.6.1, with our DFT code for the band gap and the permittivities, and pydefect 0.10.1 for the correction", "known_error": "Seven anion vacancies' levels were 0.2 eV from measured ones on average."}, "notes": ["Charges from +2 to 0 were calculated, in a supercell of 60 atoms whose images lie 11.1 Å apart. There, at one mean-value k-point, away from Γ, VASP relaxed six defect structures with PBEsol, and then, with r²SCAN, the best at each charge that the defect held. A relaxation stops, often at its first step in the second functional, once it is predicted to gain under 4 meV more in the first or 8 meV in the second, and that gain is counted. One that runs out of steps may have up to 50 meV left. The size correction (after Kumagai and Oba) uses a static permittivity of 14 to 28 by axis.", "In our tests on nine oxides of Zn, Cd or main-group metals, DD-RSH-CAM's gap was always wider than the measured one, by 0.7 eV on average. So this gap may be too wide, and levels may lie nearer one edge or both than is given.", "The remaining notes are on the crystal's structure and ground state.", "The gap in r²SCAN is typically 20 to 30% too narrow, by our tests."], "caution": "Some of these results are doubtful; see the notes after them.", "structure": {"cell": {"a": 3.924, "c": 12.464}, "sites": [["Y", "4e", 0, 0, 0.3367], ["O", "4d", 0, 0.5, 0.25], ["Te", "2a", 0, 0, 0]], "relaxed_in": "r²SCAN", "starting_structure": "a calculated one from the Materials Project"}, "values": {"host_band_gap_eV": 1.93, "stable_charges": [2, 1, 0], "further_charges_may_be_stable": true, "transition_levels": [{"charges": "+2/+1", "above_valence_band_eV": 0.64, "below_conduction_band_eV": 1.29}, {"charges": "+1/0", "above_valence_band_eV": 1.53, "below_conduction_band_eV": 0.4}]}, "ground_state": {"method": "r²SCAN", "program": "our DFT code", "energy_above_hull_meV_per_atom": 0, "magnetic_order": "none"}, "notes_on_the_results": {"notes": ["VASP then ran DD-RSH-CAM on three of the defect's structures and on the perfect cell, with the atoms held. Those are the states that were stable in r²SCAN or might become so, and the hybrid hasn't tested any other charge. The valence-band top is the perfect cell's highest level, moved by r²SCAN's step from its k-point to the true top, and the gap of 1.9 eV is DD-RSH-CAM's by our DFT code. These values leave out spin–orbit coupling, which narrows the ground state's gap by 0.02 eV. DD-RSH-CAM's share of exact exchange falls from 100% at short range to 16% at long range, which is the inverse of the crystal's electronic permittivity, and is half way between at 0.4 Å.", "As the Fermi level rises through the gap, the defect's charge goes from +2 to +1, then 0. (+2/+1) lies 0.64 eV above the valence-band top and 1.29 eV below the conduction-band bottom. (+1/0) lies 1.53 eV above the valence-band top and 0.40 eV below the conduction-band bottom. No negative state was found to be stable in the gap.", "Counting from the valence-band top, the study from r²SCAN's energies, in HSE06's gap of 1.7 eV, has (+2/+1) at 0.52 eV; (+1/0) at 1.40 eV. That puts (+2/+1) 1.13 eV and (+1/0) 0.25 eV below HSE06's conduction-band bottom.", "At a charge of +2, its 4 nearest Y (at first 2.24 Å away) move about 0.25 Å outwards. At a charge of +1, with one unpaired electron and 85% of the atoms' spin on four Y, its 4 nearest Y (at first 2.24 Å away) move about 0.1 Å outwards. At a charge of 0, its 4 nearest Y (at first 2.24 Å away) move about 0.05 Å outwards.", "No run was made at a negative charge, since the search stops where PBEsol shows no level of the defect's own for more electrons, so such a state isn't ruled out."]}, "run_times": {"this_property": ["Our DFT code, r²SCAN DFPT permittivity and Born charges with their ground state (5 atoms, 147 k-points, further k-points of its own for the field's response): 15 s on 4 vCPUs (AMD EPYC 9R45).", "Our DFT code, RPA@r²SCAN dielectric matrix at one q-point with its ground state (5 atoms, 9 k-points, 861 empty bands, 150 eV screening cutoff): 13 s on 4 vCPUs (AMD EPYC).", "Our DFT code, DD-RSH-CAM single point (5 atoms, 147 k-points): 4.5 min on 16 vCPUs (AMD EPYC).", "Our DFT code, DD-RSH-CAM's screened stand-in single point with band energies (5 atoms, 147 k-points, bands at 4 k-points): 9.0 min on 16 vCPUs (AMD EPYC).", "Our DFT code, r²SCAN single point (5 atoms, 100 k-points): 4 s on 4 vCPUs (AMD EPYC).", "Our DFT code, HSE06 single point with band energies (5 atoms, 147 k-points, bands at 4 k-points): 6.1 min on 16 vCPUs (AMD EPYC).", "Our DFT code, r²SCAN single point with band energies (5 atoms, 243 k-points, bands at 4 k-points): 5 s on 4 vCPUs (AMD EPYC).", "Our DFT code, r²SCAN DFPT Γ-point phonons, permittivity and Born charges with their ground state (5 atoms, 147 k-points, further k-points of its own for the field's response): 34 s on 4 vCPUs (AMD EPYC).", "pydefect, finite-size charge corrections, 8 runs: 2 to 5 s each on 4 vCPUs (AMD EPYC), summing to 23 s.", "Its runs, timed or not, include those on the perfect crystal, and the semilocal search for the defect's structures."]}}